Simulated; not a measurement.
{"formula": "SrCa2Ag2Ge2", "space_group": "R-3m", "property": "Bader charges", "method": {"name": "r²SCAN, with Bader's analysis of the density", "program": "our DFT code", "known_error": "In our tests on over 100 crystals, our DFT code's and VASP's mean charges of an element differed by 0.01 e in the median, and by about 0.3 e at most, in perchlorates, where our DFT code's match a calculation with all the electrons."}, "notes": ["A Bader charge is not an oxidation state: in a salt it's usually smaller, and in an alloy it also counts how the atoms share the space.", "Our own script averages the atoms' charges, and gives any maximum of the density on a bond between two like atoms of a non-metal or metalloid to those atoms.", "Electrons between the atoms, as in an electride, count as an atom's unless the density has a maximum there."], "structure": {"cell": {"a": 4.696, "c": 27.908}, "sites": [["Sr", "3a", 0, 0, 0], ["Ca", "6c", 0, 0, 0.1279], ["Ag", "6c", 0, 0, 0.4091], ["Ge", "6c", 0, 0, 0.2503]], "relaxed_in": "r²SCAN", "starting_structure": "a calculated one from the Alexandria database"}, "values": {"mean_charges_e": {"Sr": 1.43, "Ca": 1.31, "Ag": -0.64, "Ge": -1.38}, "mean_basin_volumes_Å3": {"Sr": 21.0, "Ca": 15.5, "Ag": 28.5, "Ge": 34.4}}, "ground_state": {"method": "r²SCAN", "program": "our DFT code", "energy_above_hull_meV_per_atom": 33, "magnetic_order": "none"}, "run_times": {"this_property": ["Our DFT code, r²SCAN single point with Bader charges (7 atoms, 578 k-points): 22 s on 4 vCPUs (AMD EPYC)."]}}